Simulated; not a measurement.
{"formula": "C15H18O2S", "space_group": "P2_1", "property": "orbital make-up of the electronic states", "method": {"name": "r²SCAN+rVV10, with Löwdin's projections of the states", "program": "our DFT code", "known_error": "In our tests on 61 crystals, our DFT code and VASP agreed within 0.05 eV on a centre and 1 point on a share nine times in ten, but another choice of orbitals often changes a share by 10 to 60% of itself, and typically moves a centre by 0.1 eV, or by 0.3 for an early metal's d and 0.7 for a metal's p."}, "notes": ["Our DFT code projects the states on free atoms' orbitals, made orthogonal by Löwdin's method, and our own script averages over energy, so counts and shares are approximate.", "A shell's centre is the mean energy of the middle 80% of its filled states, over all its element's atoms, and its marks are the means around their 10% and 90% points. Its count includes its share of the bonds, so a formally empty shell has one too.", "Energies are from the valence-band top, and states are counted down to −12 eV. A shell may have gaps between its marks, so its centre is a mean and needn't be a level. Weight in a distant band can pull a mark far out, and the centre too.", "The shares of the highest filled and the lowest empty state are means over any states that are degenerate with them. Those within 0.3 eV can differ, since a flatter band nearby can outweigh that state.", "The rest of the states lies in shells that aren't named, such as most elements' outer s, or in no orbital, as between the atoms.", "The remaining notes are on the crystal's structure and ground state.", "In a crystal of molecules, the gap in r²SCAN+rVV10 was typically 35 to 45% narrower than by G₀W₀ in our tests."], "caution": "Some of these results are doubtful; see the notes after them.", "values": {"filled_shells": {"C 2p": {"electrons_per_atom": 2.9, "centre_eV": -5.16, "lower_mark_eV": -9.5, "upper_mark_eV": -1.5}, "H 1s": {"electrons_per_atom": 0.7, "centre_eV": -5.99, "lower_mark_eV": -10.3, "upper_mark_eV": -3.1}, "O 2p": {"electrons_per_atom": 4.6, "centre_eV": -4.51, "lower_mark_eV": -9.4, "upper_mark_eV": -1.5}, "S 3p": {"electrons_per_atom": 3.9, "centre_eV": -3.21, "lower_mark_eV": -7.4, "upper_mark_eV": -0.2}}, "shares_within_0.3_eV_of_the_valence_band_top_percent": {"C 2p": 51, "S 3p": 44, "H 1s": 1, "O 2p": 1, "the rest": 2}, "shares_within_0.3_eV_of_the_conduction_band_bottom_percent": {"C 2p": 86, "H 1s": 2, "S 3p": 1, "the rest": 10}, "shares_of_the_highest_filled_state_percent": {"C 2p": 54, "S 3p": 42, "H 1s": 1, "O 2p": 1, "the rest": 2}, "shares_of_the_lowest_empty_state_percent": {"C 2p": 87, "H 1s": 3, "the rest": 11}}, "structure": {"cell": {"a": 7.501, "b": 5.207, "c": 17.246, "beta": 97.36}, "sites": [["C", "2a", 0.0021, 0, 0.1498], ["C", "2a", 0.0307, 0.7083, 0.2651], ["C", "2a", 0.0885, 0.3945, 0.7822], ["C", "2a", 0.1243, 0.6688, 0.9042], ["C", "2a", 0.1582, 0.7708, 0.3231], ["C", "2a", 0.1642, 0.8685, 0.4929], ["C", "2a", 0.1925, 0.862, 0.5742], ["C", "2a", 0.2404, 0.0656, 0.4533], ["C", "2a", 0.291, 0.054, 0.6163], ["C", "2a", 0.301, 0.5289, 0.9274], ["C", "2a", 0.3402, 0.2581, 0.4951], ["C", "2a", 0.3629, 0.2533, 0.5763], ["C", "2a", 0.3759, 0.4298, 0.8546], ["C", "2a", 0.4036, 0.5706, 0.1521], ["C", "2a", 0.4489, 0.7958, 0.1244], ["H", "2a", 0.0148, 0.5075, 0.2484], ["H", "2a", 0.0088, 0.5857, 0.9962], ["H", "2a", 0.0447, 0.8374, 0.1164], ["H", "2a", 0.0824, 0.722, 0.4611], ["H", "2a", 0.1203, 0.5557, 0.7447], ["H", "2a", 0.1234, 0.1055, 0.1729], ["H", "2a", 0.1337, 0.7072, 0.6043], ["H", "2a", 0.1515, 0.8481, 0.8745], ["H", "2a", 0.2434, 0.6253, 0.3539], ["H", "2a", 0.2794, 0.3654, 0.9652], ["H", "2a", 0.3095, 0.0517, 0.6797], ["H", "2a", 0.2737, 0.4851, 0.1327], ["H", "2a", 0.3544, 0.8981, 0.0822], ["H", "2a", 0.3986, 0.6571, 0.9601], ["H", "2a", 0.3979, 0.5969, 0.8175], ["H", "2a", 0.4018, 0.4096, 0.4646], ["H", "2a", 0.4391, 0.4051, 0.6084], ["H", "2a", 0.5059, 0.9674, 0.8048], ["O", "2a", 0.0419, 0.7441, 0.9712], ["O", "2a", 0.251, 0.2631, 0.8106], ["S", "2a", 0.2103, 0.0878, 0.3501]], "relaxed_in": "r²SCAN+rVV10", "starting_structure": "a measured one from the Crystallography Open Database"}, "ground_state": {"method": "r²SCAN+rVV10", "program": "our DFT code", "energy_above_hull_meV_per_atom": 187, "magnetic_order": "none"}, "notes_on_the_results": {"notes": ["What a shell has below the lowest energy that is counted, as in the 2s bands of N, O and F, is left out, so its count can be short. That limit may run through a band here, so the marks and centres of H 1s may depend on it."]}, "run_times": {"this_property": ["Our DFT code, r²SCAN+rVV10 single point with density of states (72 atoms, 60 k-points, 352-point k-mesh for the density of states): 2.7 min on 16 vCPUs (AMD EPYC)."]}}